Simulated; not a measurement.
{"formula": "Pt3Cu2Zn", "space_group": "P-3m1", "property": "electric field gradients and quadrupole couplings", "method": {"name": "r²SCAN", "program": "dft", "known_error": "These runs use's own PAW data, which differ from the ground state's."}, "notes": ["The gradients are for atoms at rest. Vzz is the tensor's principal value of largest size. A coupling is the size of eQVzz/h, for the isotope's tabulated quadrupole moment Q (Stone, IAEA, INDC(NDS)-0833, 2021). A site's number counts its element's sites in the structure's order.", "Spin–orbit coupling is left out, which can move the gradients at and beside Pt. In our tests it moved some heavy elements' by next to nothing, and Bi's in Bi₂Se₃ by over half."], "caution": "Some of these results are doubtful; see the notes after them.", "structure": {"cell": {"a": 4.251, "c": 5.21}, "sites": [["Pt", "1a", 0, 0, 0], ["Pt", "2d", "1/3", "2/3", 0.3337], ["Cu", "2d", "1/3", "2/3", 0.8381], ["Zn", "1b", 0, 0, 0.5]], "relaxed_in": "r²SCAN", "starting_structure": "a calculated one from the Alexandria database"}, "values": {"sites": {"Pt1": {"Vzz_1e21_V_per_m2": 4.09, "asymmetry": 0.0, "Vzz_axis": "along c (towards a neighbouring Zn)"}, "Pt2": {"Vzz_1e21_V_per_m2": -1.47, "asymmetry": 0.0, "Vzz_axis": "along c (towards a neighbouring Cu)"}, "Cu": {"Vzz_1e21_V_per_m2": null}, "Zn": {"Vzz_1e21_V_per_m2": 0.26, "asymmetry": 0.0, "isotope": "67Zn", "quadrupole_coupling_size_MHz": 0.758, "highest_NQR_line_MHz": 0.227}}}, "ground_state": {"method": "r²SCAN", "program": "dft", "energy_above_hull_meV_per_atom": 10, "magnetic_order": "none"}, "notes_on_the_results": {"notes": ["In 10²¹ V/m², Vzz comes out as +0.09 (asymmetry 0.00) at Cu. That isn't given as a value, since it changes much with the k-points.", "At Pt2, a coarser mesh of k-points changes the gradient by 10%.", "By Löwdin's projections in the DFT code, Pt1's d orbitals hold 9.26 electrons, and dxy + dx²−y² − (dxz + dyz)/2 − dz² is −0.02, with z along the axis of Vzz; Pt2's d orbitals hold 9.28 electrons, and dxy + dx²−y² − (dxz + dyz)/2 − dz² is +0.02, with z along the axis of Vzz. These counts move charge from anions to cations, so they compare only between sites with like neighbours, and to about 0.03 electron. A positive imbalance makes Vzz more positive, but uneven p orbitals, which aren't counted, often outweigh it.", "The gradient at Pt1 and Pt2 is what is left of large parts that cancel.", "At Zn, a coarser mesh of k-points may change the gradient by up to a quarter, or by 0.04 × 10²¹ V/m² where it is small.", "We haven't compared a gradient at Pt1 and Pt2 with measurement, so the known error doesn't cover it."]}, "run_times": {"this_property": ["r²SCAN single point with electric field gradients (6 atoms, 5,808 k-points): 81 s on 4 vCPUs (Intel Xeon).", "r²SCAN single point with electric field gradients on a coarser k-mesh as a check (6 atoms, 2,304 k-points): 46 s on 4 vCPUs (Intel Xeon).", "r²SCAN single point (6 atoms, 1,152 k-points): 22 s on 4 vCPUs (AMD EPYC).", "Together these used 9.9 vCPU-minutes."]}}